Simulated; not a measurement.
{"formula": "Ag2CdSiS4", "space_group": "I-42m", "property": "Seebeck coefficient against doping and temperature", "of": {"carriers": "electrons"}, "method": {"name": "Boltzmann equation at a constant relaxation time, on HSE06's bands with spin–orbit coupling, as our own script fitted them to its levels and r²SCAN's", "program": "The DFT code and BoltzTraP2 26.3.1", "known_error": "In our only tests with gaps over 1 eV in r²SCAN, on three oxides and TiCoSb, whose gaps reach 2.2 eV, it fell short of all 14 measured coefficients, typically by a third."}, "notes": ["BoltzTraP2 interpolated the bands from 137 k-points that symmetry leaves distinct, and misses further points near the edges by about 1 meV.", "Each mass is that of one parabolic band with as many electrons and the same conductivity or Seebeck coefficient.", "The values without an axis are for grains of all orientations side by side.", "While one sign of carrier conducts, the coefficient depends on how the relaxation time changes with energy, and not on its length. The second set of values has scattering in proportion to the density of states, which in doped crystals missed measurements by more, nearly always falling short, and sometimes had the wrong sign.", "The highest power factor is sought among the dopings of 10¹⁷ to 10²¹ per cm³ that give the coefficient the carriers' own sign, and leave the Fermi level within 0.5 eV of the gap.", "Doping only moves the Fermi level in the static crystal's bands, which is crude at 10²¹ per cm³. Phonon drag and polarons are left out, and whether the crystal can be so doped or so heated isn't calculated.", "The remaining notes are on the crystal's structure and ground state.", "r²SCAN puts Cu's and Ag's filled d levels too high, so such a compound's gap is typically 0.6 to 1.1 eV too narrow, and can close."], "caution": "Some of these results are doubtful; see the notes after them.", "values": {"net_doping_per_cm3": [1e+18, 1e+19, 1e+20, 1e+21], "seebeck_coefficient_microvolt_per_K": {"300 K": [-305, -129, -35, null], "600 K": [-395, -206, -68, null], "900 K": [-450, -257, -99, null]}, "seebeck_coefficient_with_scattering_by_density_of_states_microvolt_per_K": {"300 K": [-255, -92, -15, null], "600 K": [-342, -157, -33, null], "900 K": [-394, -203, -53, null]}, "seebeck_coefficient_by_axis_microvolt_per_K": {"a": {"300 K": [-305, -129, -35, null], "600 K": [-395, -206, -68, null], "900 K": [-450, -257, -99, null]}, "c": {"300 K": [-304, -129, -34, null], "600 K": [-395, -205, -67, null], "900 K": [-449, -256, -98, null]}}, "conductivity_over_relaxation_time_1e18_per_ohm_m_s": {"300 K": [0.12, 1.2, 9.7, null], "600 K": [0.11, 1.1, 9.5, null], "900 K": [0.11, 1.1, 9.3, null]}, "conductivity_over_relaxation_time_by_axis_1e18_per_ohm_m_s": {"a": {"300 K": [0.13, 1.2, 10, null], "600 K": [0.12, 1.2, 10, null], "900 K": [0.11, 1.1, 9.9, null]}, "c": {"300 K": [0.1, 1.0, 8.3, null], "600 K": [0.098, 0.96, 8.2, null], "900 K": [0.093, 0.91, 7.9, null]}}, "fermi_level_above_the_conduction_band_bottom_eV": {"300 K": [-0.02, 0.06, 0.3, null], "600 K": [-0.11, 0.03, 0.3, null], "900 K": [-0.21, -0.02, 0.28, null]}, "conductivity_mass_in_electron_masses": {"300 K": [0.24, 0.24, 0.29, null], "600 K": [0.25, 0.25, 0.3, null], "900 K": [0.26, 0.27, 0.3, null]}, "seebeck_mass_in_electron_masses": {"300 K": [0.23, 0.23, 0.25, null], "600 K": [0.23, 0.23, 0.25, null], "900 K": [0.24, 0.24, 0.25, null]}, "highest_power_factor_over_relaxation_time_1e10_W_per_m_K2_s": {"300 K": 1.9, "600 K": 5.3, "900 K": 9.5}, "doping_at_that_power_factor_per_cm3": {"300 K": 1e+19, "600 K": 3e+19, "900 K": 5e+19}, "seebeck_coefficient_at_that_power_factor_microvolt_per_K": {"300 K": -129, "600 K": -135, "900 K": -138}, "gap_of_these_bands_eV": 2.1}, "structure": {"cell": {"a": 5.548, "c": 11.576}, "sites": [["Ag", "4d", 0, 0.5, 0.25], ["Cd", "2a", 0, 0, 0], ["Si", "2b", 0, 0, 0.5], ["S", "8i", 0.2173, 0.2173, 0.3884]], "relaxed_in": "r²SCAN", "starting_structure": "a calculated one, made by putting other elements into a structure from the Materials Project or the Crystallography Open Database and relaxing it with the learned potential PET-OMat"}, "ground_state": {"method": "r²SCAN", "program": "dft", "energy_above_hull_meV_per_atom": 14, "magnetic_order": "none"}, "notes_on_the_results": {"notes": ["The bands are r²SCAN's, corrected by a fit to HSE06's own levels at 44 k-points. Near the edges the fit misses a point that is left out of it by about 1 meV, on average.", "The bands have a gap of 2.10 eV, against a gap of 1.40 eV in r²SCAN with spin–orbit coupling.", "Within 0.3 eV of their bottom, the conduction bands have minima at Γ (one valley).", "A null Seebeck coefficient at one doping is where the Fermi level would lie over 0.5 eV beyond the gap, which wasn't calculated.", "The remaining notes are on the crystal's structure and ground state.", "The crystal lies 14 meV per atom above another structure of this formula, one built by analogy with a form of Li₂CdSiS₄, in space group Pmn2_1."]}, "run_times": {"this_property": ["r²SCAN+SOC single point with band energies, 3 runs (8 atoms, 75 k-points): from 12 s (bands at 27 k-points) to 32 s (bands at 109 k-points) on 16 vCPUs (Intel Xeon), summing to 63 s.", "r²SCAN+SOC single point with band energies, 2 runs (8 atoms, 75 k-points): 19 s (bands at 3 k-points) and 34 s (bands at 6 k-points) on 4 vCPUs (Intel Xeon).", "Gaussian-process model of a hybrid's correction to the bands, 3 runs: 1 to 2 s each on 4 vCPUs (AMD EPYC), summing to 4 s.", "HSE06+SOC single point with band energies, 2 runs (8 atoms, 3×3×3 k-mesh, light settings): 3.1 min (bands at 17 k-points) and 3.6 min (bands at 21 k-points) on 16 vCPUs (Intel Xeon).", "BoltzTraP2, band interpolation and Boltzmann transport (8 atoms, 10 bands, 137 irreducible k-points): 8 s on 4 vCPUs (AMD EPYC).", "BoltzTraP2, band interpolation and search for valleys (8 atoms, 10 bands, 137 irreducible k-points): 7 s on 4 vCPUs (AMD EPYC).", "Together these used 2.1 vCPU-hours."]}}